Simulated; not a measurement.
{"formula": "Ba2MgIn7", "space_group": "P-4m2", "property": "Bader charges", "method": {"name": "r²SCAN, with Bader's analysis of the density", "program": "our DFT code", "known_error": "In our tests on over 100 crystals, our DFT code's and VASP's mean charges of an element differed by 0.01 e in the median, and by about 0.3 e at most, in perchlorates, where our DFT code's match a calculation with all the electrons."}, "notes": ["Sites are numbered by element in the order of the structure's list, and are given only where an element's atoms differ by 0.05 e or more.", "A Bader charge is not an oxidation state: in a salt it's usually smaller, and in an alloy it also counts how the atoms share the space.", "Our own script averages the atoms' charges, and gives any maximum of the density on a bond between two like atoms of a non-metal or metalloid to those atoms.", "Electrons between the atoms, as in an electride, count as an atom's unless the density has a maximum there."], "values": {"mean_charges_e": {"Ba": 1.25, "Mg": 1.34, "In": -0.55}, "charges_of_unlike_sites_e": {"In1": -0.37, "In2": -0.23, "In3": -0.23, "In4": -0.4, "In5": -1.1}, "mean_basin_volumes_Å3": {"Ba": 30.1, "Mg": 10.0, "In": 32.5}}, "structure": {"cell": {"a": 4.91, "c": 12.354}, "sites": [["Ba", "2g", 0, 0.5, 0.2531], ["Mg", "1a", 0, 0, 0], ["In", "1b", 0.5, 0.5, 0], ["In", "1c", 0.5, 0.5, 0.5], ["In", "1d", 0, 0, 0.5], ["In", "2g", 0, 0.5, 0.6359], ["In", "2g", 0, 0.5, 0.8661]], "relaxed_in": "r²SCAN", "starting_structure": "a calculated one from the Alexandria database"}, "ground_state": {"method": "r²SCAN", "program": "our DFT code", "energy_above_hull_meV_per_atom": 2, "magnetic_order": "none"}, "run_times": {"this_property": ["Our DFT code, r²SCAN single point with Bader charges (10 atoms, 294 k-points): 41 s on 4 vCPUs (AMD EPYC)."]}}